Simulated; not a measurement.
{"formula": "Ca5Ge3O11", "space_group": "P-1", "property": "point defect", "of": {"defect": "interstitial Ca"}, "method": {"name": "HSE06 supercell at one k-point, with the atoms held where r²SCAN left them after a search in PBEsol, and corrected for its size", "program": "VASP 6.6.1, with our DFT code for the band gap and the permittivities, and pydefect 0.10.1 for the correction", "known_error": "This sort of defect wasn't checked systematically, but donors' levels deeper than 0.1 eV were 0.3 eV from measured ones on average, and anion vacancies' 0.5 eV."}, "notes": ["Charges from +2 to 0 were calculated, in a supercell of 114 atoms whose images lie 10.9 Å apart. There, at one mean-value k-point, away from Γ, VASP relaxed seven defect structures with PBEsol, and then, with r²SCAN, the best at each charge that the defect held. A relaxation stops, often at its first step in the second functional, once it is predicted to gain under 4 meV more in the first or 8 meV in the second, and that gain is counted. One that runs out of steps may have up to 50 meV left. The size correction (after Kumagai and Oba) uses a static permittivity of 8.8 to 12.8 by axis.", "Only its likeliest places were calculated, so a lower one may have been missed. Only the nearest neighbours are listed, so longer bonds may be left out.", "The remaining notes are on the crystal's structure and ground state.", "The gap in r²SCAN is typically 20 to 30% too narrow, by our tests."], "caution": "Some of these results are doubtful; see the notes after them.", "values": {"host_band_gap_eV": 5.19, "stable_charges": [2, 0], "further_charges_may_be_stable": true, "transition_levels": [{"charges": "+2/0", "above_valence_band_eV": 3.76, "below_conduction_band_eV": 1.43}]}, "structure": {"cell": {"a": 6.96, "b": 6.981, "c": 11.019, "alpha": 85.45, "beta": 84.47, "gamma": 77.53}, "sites": [["Ca", "2i", 0.0032, 0.0325, 0.2431], ["Ca", "2i", 0.0747, 0.4506, 0.7536], ["Ca", "2i", 0.2887, 0.7009, 0.0044], ["Ca", "2i", 0.318, 0.6743, 0.4931], ["Ca", "2i", 0.4596, 0.0947, 0.7681], ["Ge", "2i", 0.1939, 0.1828, 0.4636], ["Ge", "2i", 0.2059, 0.2142, 0.0159], ["Ge", "2i", 0.4542, 0.4263, 0.2675], ["O", "2i", 0.0107, 0.6859, 0.8946], ["O", "2i", 0.0251, 0.7118, 0.6051], ["O", "2i", 0.1319, 0.1533, 0.8766], ["O", "2i", 0.1645, 0.1579, 0.621], ["O", "2i", 0.248, 0.5779, 0.2117], ["O", "2i", 0.2834, 0.9664, 0.3873], ["O", "2i", 0.2924, 0.9941, 0.1025], ["O", "2i", 0.3658, 0.3414, 0.4237], ["O", "2i", 0.3742, 0.3612, 0.9633], ["O", "2i", 0.3991, 0.7788, 0.7956], ["O", "2i", 0.4085, 0.4274, 0.6696]], "relaxed_in": "r²SCAN", "starting_structure": "a measured one from the Crystallography Open Database"}, "ground_state": {"method": "r²SCAN", "program": "our DFT code", "energy_above_hull_meV_per_atom": 10, "magnetic_order": "none"}, "notes_on_the_results": {"notes": ["VASP then ran HSE06 on three of the defect's structures and on the perfect cell, with the atoms held. Those are the states that were stable in r²SCAN or might become so, and the hybrid hasn't tested any other charge. The valence-band top is the perfect cell's highest level, moved by r²SCAN's step from its k-point to the true top, and the gap of 5.2 eV is HSE06's by our DFT code.", "As the Fermi level rises through the gap, the defect's charge goes from +2 to 0. (+2/0) lies 3.76 eV above the valence-band top and 1.43 eV below the conduction-band bottom. It takes more than one electron at once (negative U), and there the charge +1 lies 0.69 eV higher. No negative state was found to be stable in the gap.", "Counting from the valence-band top, the study from r²SCAN's energies, in the same gap, has (+2/0) at 3.65 eV.", "At a charge of +2, it has 7 O at 2.26 to 2.58 Å and 2 Ge at 2.71 Å, and one Ge atom has moved 1.2 Å away from it. At a charge of 0, it has 7 O at 2.19 to 2.60 Å, and one O atom has moved 1.3 Å off its site.", "No run was made at a negative charge, since the search stops where PBEsol shows no level of the defect's own for more electrons, so such a state isn't ruled out.", "HSE06 often makes so wide a gap too narrow, by a few tenths of an eV or, in the widest, by over 2 eV, so levels may lie further from one edge or both than is given, and one just inside the true gap may be missed."]}, "run_times": {"this_property": ["Our DFT code, r²SCAN single point (38 atoms, 18 k-points): 9 s on 16 vCPUs (AMD EPYC).", "Our DFT code, HSE06 single point with band energies (38 atoms, 12 k-points, bands at 2 k-points): 4.3 min on 16 vCPUs (AMD EPYC).", "Our DFT code, r²SCAN single point with band energies (38 atoms, 48 k-points, bands at 4 k-points): 20 s on 16 vCPUs (AMD EPYC).", "Our DFT code, r²SCAN DFPT Γ-point phonons, permittivity and Born charges with their ground state (38 atoms, 18 k-points, further k-points of its own for the field's response): 2.5 min on 16 vCPUs (AMD EPYC).", "pydefect, finite-size charge corrections, 9 runs: 2 to 3 s each on 4 vCPUs, summing to 25 s.", "Its runs, timed or not, include those on the perfect crystal, and the semilocal search for the defect's structures."]}}